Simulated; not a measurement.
{"formula": "Bi(BF4)3", "space_group": "P6_3/m", "property": "Seebeck coefficient against doping and temperature", "of": {"carriers": "holes"}, "method": {"name": "Boltzmann equation at a constant relaxation time, on HSE06's bands with spin–orbit coupling, as our own script fitted them to its levels and r²SCAN's", "program": "The DFT code and BoltzTraP2 26.3.1", "known_error": "In our only tests with gaps over 1 eV in r²SCAN, on three oxides and TiCoSb, whose gaps reach 2.2 eV, it fell short of all 14 measured coefficients, typically by a third."}, "notes": ["BoltzTraP2 interpolated the bands from 25 k-points that symmetry leaves distinct, and misses further points near the edges by about 1 meV.", "Each mass is that of one parabolic band with as many holes and the same conductivity or Seebeck coefficient.", "While one sign of carrier conducts, the coefficient depends on how the relaxation time changes with energy, and not on its length. The second set of values has scattering in proportion to the density of states, which in doped crystals missed measurements by more, nearly always falling short, and sometimes had the wrong sign.", "The highest power factor is sought among the dopings of 10¹⁷ to 10²¹ per cm³ that give the coefficient the carriers' own sign, and leave the Fermi level within 0.5 eV of the gap.", "Doping only moves the Fermi level in the static crystal's bands, which is crude at 10²¹ per cm³. Phonon drag and polarons are left out, and whether the crystal can be so doped or so heated isn't calculated.", "The remaining notes are on the crystal's structure and ground state.", "Without spin–orbit coupling, the gap in r²SCAN of a compound of Pb, Bi or Po can be far wider than the real one, as it is in PbTe and Bi₂Te₃.", "With spin–orbit coupling a gap in r²SCAN is usually too narrow, so it needn't be nearer the real one than the gap without."], "caution": "Some of these results are doubtful; see the notes after them.", "values": {"net_doping_per_cm3": [1e+18, 1e+19, 1e+20, 1e+21], "seebeck_coefficient_microvolt_per_K": {"300 K": [766, 568, 368, 160], "600 K": [784, 586, 387, 181], "900 K": [797, 599, 400, 196]}, "seebeck_coefficient_with_scattering_by_density_of_states_microvolt_per_K": {"300 K": [789, 590, 391, 182], "600 K": [796, 598, 398, 191], "900 K": [803, 604, 405, 200]}, "seebeck_coefficient_by_axis_microvolt_per_K": {"a": {"300 K": [738, 540, 341, 144], "600 K": [798, 600, 402, 205], "900 K": [841, 643, 445, 248]}, "c": {"300 K": [767, 568, 369, 161], "600 K": [784, 586, 386, 180], "900 K": [796, 597, 398, 194]}}, "conductivity_over_relaxation_time_1e18_per_ohm_m_s": {"300 K": [0.0047, 0.047, 0.47, 4.5], "600 K": [0.0038, 0.038, 0.38, 3.5], "900 K": [0.0028, 0.028, 0.28, 2.6]}, "conductivity_over_relaxation_time_by_axis_1e18_per_ohm_m_s": {"a": {"300 K": [0.00019, 0.0019, 0.018, 0.15], "600 K": [0.00014, 0.0014, 0.014, 0.13], "900 K": [0.00012, 0.0012, 0.012, 0.11]}, "c": {"300 K": [0.014, 0.14, 1.4, 13], "600 K": [0.011, 0.11, 1.1, 10], "900 K": [0.0082, 0.082, 0.81, 7.5]}}, "fermi_level_below_the_valence_band_top_eV": {"300 K": [-0.19, -0.13, -0.07, 0.0], "600 K": [-0.4, -0.28, -0.16, -0.03], "900 K": [-0.63, -0.46, -0.28, -0.09]}, "conductivity_mass_in_electron_masses": {"300 K": [6.0, 6.0, 6.0, 6.2], "600 K": [7.5, 7.5, 7.5, 8.0], "900 K": [10, 10, 10, 11]}, "seebeck_mass_in_electron_masses": {"300 K": [8.3, 8.2, 8.1, 6.7], "600 K": [4.8, 4.8, 4.7, 4.1], "900 K": [3.5, 3.5, 3.5, 3.1]}, "highest_power_factor_over_relaxation_time_1e10_W_per_m_K2_s": {"300 K": 12, "600 K": 12, "900 K": 9.9}, "doping_at_that_power_factor_per_cm3": {"300 K": 7e+20, "600 K": 8e+20, "900 K": 1e+21}, "seebeck_coefficient_at_that_power_factor_microvolt_per_K": {"300 K": 190, "600 K": 199, "900 K": 199}, "gap_of_these_bands_eV": 6.32}, "structure": {"cell": {"a": 8.947, "c": 5.754}, "sites": [["Bi", "2c", "1/3", "2/3", 0.25], ["B", "6h", 0.3836, 0.0923, 0.25], ["F", "6h", 0.0245, 0.4738, 0.25], ["F", "6h", 0.2123, 0.0115, 0.25], ["F", "12i", 0.2018, 0.7456, 0.5515]], "relaxed_in": "r²SCAN", "starting_structure": "a guess, made by putting other elements into another crystal's structure, and relaxing or resizing it with learned potentials"}, "ground_state": {"method": "r²SCAN", "program": "dft", "energy_above_hull_meV_per_atom": 0, "magnetic_order": "none"}, "notes_on_the_results": {"notes": ["The holes are so heavy that they may hop rather than move in bands, which the calculation assumes.", "The bands are r²SCAN's, corrected by a fit to HSE06's own levels at 23 k-points. Near the edges the fit misses a point that is left out of it by about 7 meV, on average.", "The bands have a gap of 6.32 eV, against a gap of 5.14 eV in r²SCAN with spin–orbit coupling.", "Within 0.3 eV of their top, the valence bands have maxima at A (one valley) and at H (one valley). Near the valence band's top the fit misses one of HSE06's own levels by 26 meV, so a valley there may be only the fit's, and the holes' masses and coefficients may be well off. Valleys with a barrier of under 15 meV between them count as one.", "The values without an axis are for grains of all orientations side by side. It can conduct under 5% as well in the plane of a and b as it does at best, so the coefficient there is of little use."]}, "run_times": {"this_property": ["r²SCAN+SOC single point with band energies, 4 runs (32 atoms, 36 k-points): from 17 s (bands at 4 k-points) to 58 s (bands at 40 k-points) on 16 vCPUs (Intel Xeon), summing to 2.3 min.", "Gaussian-process model of a hybrid's correction to the bands, 3 runs: 1 s each on 4 vCPUs (AMD EPYC), summing to 3 s.", "HSE06+SOC single point with band energies, 4 runs (32 atoms, 12 k-points, light settings): from 68 s (bands at 1 k-point) to 2.9 min (bands at 6 k-points) on 32 vCPUs (Intel Xeon), summing to 8.3 min.", "BoltzTraP2, band interpolation and Boltzmann transport (32 atoms, 20 bands, 25 irreducible k-points): 4 s on 4 vCPUs (AMD EPYC).", "BoltzTraP2, band interpolation and search for valleys (32 atoms, 20 bands, 25 irreducible k-points): 2 s on 4 vCPUs (AMD EPYC).", "Together these used 5.0 vCPU-hours."]}}